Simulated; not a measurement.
{"material": "InBi on Cd₂SeTe(001)", "family": "metallic compounds on III–V and II–VI semiconductors", "design": {"semiconductor": "Cd2SeTe", "face": "(001)", "contact": "InBi"}, "name": "InBi on Cd₂SeTe(001)", "semiconductor": "Cd2SeTe", "semiconductor_face": "(001)", "contact": "InBi", "contact_structure": "relaxed from COD 9008957", "contact_space_group": "P4/nmm", "spin": "none, so any magnetic order is left out", "terminating_element": null, "segregated_element": null, "method": "Periodic cells of alternating semiconductor and contact, each with two interfaces and its own orientation of the contact, which takes the strain. The learned potential PET-MAD chose each cell's endings and arrangement. Our DFT code then relaxed all but the semiconductor's middle in r²SCAN (PAW, 480 eV). A barrier joins r²SCAN's Fermi level to the bulk's HSE06 band edges through the electrostatic potential in that middle, with spin–orbit coupling in the valence edge. It and the interface energy are means of the cell's two interfaces. The interface energy is against the bulk semiconductor and the strained contact, whose strain energy is the learned potential's, at the chemical potentials given, which are in the middle of any range that is left free, and against the pure element for any added atoms. That with no reservoir has each cell at the potentials that favour it least, of those that the two crystals allow with the difference between the two mixed elements held as given. A relaxation has settled once its forces are under 0.12 eV/Å and the next step promises under 0.03 eV, or once they are under 0.35 eV/Å and two steps have gained under 0.03 eV.", "check_against_measurements": {"summary": "This method failed its comparison with measurements on such contacts. Against 47 published barriers of cleanly laid contacts on III–V crystals, nearly all pure metals and two on an antimony-covered face, it was 0.30 eV off (root mean square), and 0.19 eV too low on average. The difference between two contacts on one crystal was 0.22 eV off, which is worse than the 0.17 eV of predicting none, though the difference between two semiconductors under one metal did beat that. These compounds, the ordered alloys and interface energies are unchecked. So these values are this method's, and aren't known to be a real contact's.", "properties": {}}, "notes": ["every interface is clean and at 0 K; the search lets the outer 3 to 4 Å of each crystal mix, which for a reactive metal can take up most or all of the contact, as that may be only 11 Å thick", "the search is short and can miss the lowest arrangement, and the barriers have no image lowering or band bending", "the k-mesh is shifted to leave out the zone's centre, so states at a band's very edge aren't sampled; a negative barrier means that the Fermi level lies in the band, and its size is rough", "VASP supplied the band edges' small steps from the k-mesh to the true extrema, and the spin–orbit shift", "the two mixed elements' chemical potentials differ as the energies of formation of CdSe and CdTe do, or as nearly as the contact allows", "Cd₂SeTe is an ordered crystal, which stands for the alloy with equal parts", "a parent compound's calculated gap is 0.2 to 0.4 eV too narrow, so this crystal's is probably narrower than the real alloy's", "the comparison with measurements above has no II–VI crystal; in a separate one, electron barriers on ZnS, ZnTe and CdTe were nearly 0.4 eV too low"], "caution": "Some of these results are doubtful; see the notes after them.", "electron_barrier_eV": -0.1, "hole_barrier_eV": 1.2, "hse06_band_gap_eV": 1.1, "interface_energy_J_per_m2": 0.18, "interface_energy_with_no_reservoir_J_per_m2": 0.45, "values_are": "means over the cells", "cells_without_a_result": 0, "barrier_standard_error_eV": 0.12, "barrier_standard_error_is": "from these cells' scatter", "chemical_potentials_against_the_elements_eV": {"Cd": -0.55, "Se": -0.95, "Te": -0.55, "In": -0.03, "Bi": -0.03}, "cells": [{"contact_face": "(001)", "contact_strains_percent": [3.5, 3.5], "area_angstrom2": 101.3, "formula": "Bi24Cd40In33Se20Te26", "electron_barrier_eV": -0.22, "hole_barrier_eV": 1.32, "interface_energy_J_per_m2": 0.09, "rough_electron_barriers_at_the_semiconductors_upper_and_lower_faces_from_the_field_in_its_middle_eV": [-0.15, -0.29], "k_mesh": [4, 4, 1], "largest_force_eV_per_angstrom": 0.064, "relaxation_settled": true, "thickest_mixed_layer_angstrom": 1.4, "contact_atoms": 57, "contact_atoms_over_3.6_angstrom_from_the_semiconductors": 45, "structure_from_the_learned_potential": {"lattice_angstrom": [[-9.0, 4.501, 0.0], [-4.5, -9.002, 0.0], [-1.063, -1.852, 47.613]], "species": ["Bi", "Bi", "Bi", "Bi", "Bi", "In", "In", "In", "Bi", "Bi", "In", "Bi", "Te", "In", "In", "In", "In", "In", "Te", "Te", "Te", "Te", "Te", "Cd", "Cd", "Cd", "Cd", "Cd", "Se", "Se", "Se", "Se", "Se", "Cd", "Cd", "Cd", "Cd", "Cd", "Te", "Te", "Te", "Te", "Te", "Cd", "Cd", "Cd", "Cd", "Cd", "Se", "Se", "Se", "Se", "Se", "Cd", "Cd", "Cd", "Cd", "Cd", "Te", "Te", "Te", "Te", "Te", "Cd", "Cd", "Cd", "Cd", "Cd", "Se", "Se", "Se", "Se", "Se", "Cd", "Cd", "Cd", "Cd", "Cd", "Te", "Te", "Te", "Te", "Te", "Cd", "Cd", "Cd", "Cd", "Cd", "Se", "Se", "Se", "Se", "Se", "Cd", "Cd", "Cd", "Cd", "Cd", "Te", "Te", "Te", "Te", "Te", "In", "In", "In", "In", "In", "In", "In", "Bi", "Bi", "Bi", "Bi", "In", "Bi", "Bi", "Bi", "Bi", "In", "In", "In", "In", "In", "In", "In", "In", "Bi", "Bi", "Bi", "Bi", "Bi", "Bi", "Bi", "Bi", "In", "In", "In", "In", "In", "In", "In", "In"], "cartesian_positions_angstrom": [[-8.03, -1.266, -18.634], [-3.341, -3.739, -18.994], [-5.714, 3.104, -18.279], [-1.305, 0.747, -18.635], [-2.132, -2.655, -16.518], [-8.477, 4.015, -16.329], [-3.724, 0.155, -16.47], [-9.048, -0.286, -15.94], [-11.232, -2.296, -15.48], [-6.537, -4.39, -14.672], [-3.597, -4.412, -14.548], [-6.525, 0.388, -14.535], [-1.846, 0.053, -14.048], [-6.738, -2.075, -12.927], [-11.224, -3.393, -12.828], [-6.888, 2.721, -12.746], [-6.631, -6.465, -12.688], [-2.392, -2.52, -12.737], [-9.042, -2.307, -11.149], [-8.982, -6.729, -11.011], [-4.311, -6.741, -11.014], [-4.626, -2.142, -10.907], [-9.109, 2.204, -10.928], [-8.96, -4.47, -9.292], [-9.04, -0.116, -9.311], [-4.531, -8.973, -9.27], [-4.477, -4.465, -9.288], [-4.515, 0.083, -9.206], [-11.24, -4.501, -7.846], [-11.251, -0.005, -7.814], [-6.726, -4.505, -7.825], [-6.8, -0.002, -7.825], [-2.256, 0.011, -7.797], [-6.75, 2.25, -6.324], [-11.251, -2.25, -6.324], [-6.75, -6.751, -6.324], [-6.75, -2.25, -6.324], [-2.25, -2.25, -6.324], [-4.5, 2.25, -4.631], [-9.0, -2.25, -4.631], [-4.5, -6.751, -4.631], [-4.5, -2.25, -4.631], [-9.0, 2.25, -4.631], [-9.0, -4.501, -2.94], [-9.0, 0.0, -2.94], [-4.5, -4.501, -2.94], [-4.5, 0.0, -2.94], [0.0, 0.0, -2.94], [-11.251, -4.501, -1.47], [-11.251, 0.0, -1.47], [-6.75, -4.501, -1.47], [-6.75, 0.0, -1.47], [-2.25, 0.0, -1.47], [-6.75, 2.25, 0.0], [-11.251, -2.25, 0.0], [-6.75, -6.751, 0.0], [-6.75, -2.25, 0.0], [-2.25, -2.25, 0.0], [-4.5, 2.25, 1.693], [-9.0, -2.25, 1.693], [-4.5, -6.751, 1.693], [-4.5, -2.25, 1.693], [-9.0, 2.25, 1.693], [-9.0, -4.501, 3.384], [-9.0, 0.0, 3.384], [-4.5, -4.501, 3.384], [-4.5, 0.0, 3.384], [0.0, 0.0, 3.384], [-11.251, -4.501, 4.854], [-11.251, 0.0, 4.854], [-6.75, -4.501, 4.854], [-6.75, 0.0, 4.854], [-2.25, 0.0, 4.854], [-6.75, 2.25, 6.324], [-11.251, -2.25, 6.324], [-6.75, -6.751, 6.324], [-6.75, -2.25, 6.324], [-2.25, -2.25, 6.324], [-4.496, 2.288, 8.023], [-9.0, -2.25, 8.048], [-4.502, -6.784, 8.032], [-4.504, -2.273, 8.025], [-9.002, 2.24, 8.036], [-4.495, 0.013, 9.637], [-4.521, -4.534, 9.688], [-13.496, -4.523, 9.724], [-9.009, 0.0, 9.724], [-8.965, -4.489, 9.74], [-6.715, 0.038, 11.165], [-2.282, -0.038, 11.178], [-2.283, -4.513, 11.201], [-11.238, -4.512, 11.216], [-6.72, -4.52, 11.245], [-6.62, -2.198, 12.608], [-11.227, -2.256, 12.656], [-2.361, -2.269, 12.653], [-6.773, -6.823, 12.663], [-6.751, 2.245, 12.682], [-8.896, -2.119, 14.266], [-9.079, 2.191, 14.305], [-4.491, -6.91, 14.367], [-9.007, -6.685, 14.435], [-4.508, -2.214, 14.528], [-8.14, -4.318, 15.947], [-5.357, -4.644, 15.954], [-8.96, 0.071, 16.264], [-8.909, 4.335, 16.257], [-4.53, 0.128, 16.365], [-11.189, -5.443, 17.834], [-10.718, -1.344, 17.983], [-2.208, -0.036, 18.112], [-6.768, 0.602, 18.149], [-4.499, -5.319, 18.621], [-9.01, -3.688, 18.649], [-3.16, -2.714, 18.94], [-7.878, -6.579, 20.308], [-5.741, -1.904, 20.475], [-10.066, 0.243, 20.654], [-12.439, -4.309, 20.491], [-6.725, -4.353, 22.112], [-4.482, 0.25, 22.222], [-11.24, -2.098, 22.241], [-8.912, 2.526, 22.391], [-10.084, -5.428, 22.108], [-7.795, -0.825, 22.534], [-5.779, -7.766, 22.188], [-3.523, -3.218, 22.302], [-8.964, -3.23, 23.978], [-6.575, 1.48, 24.139], [-4.555, -5.62, 23.953], [-2.322, -1.039, 24.053], [-7.947, -6.378, 25.656], [-5.691, -1.937, 25.534], [-12.344, -4.429, 25.493], [-9.949, 0.272, 25.436], [-6.744, -4.167, 27.348], [-4.617, 0.284, 27.331], [-11.088, -2.096, 26.961], [-8.919, 2.372, 27.406], [-10.253, -5.518, 27.504], [-7.859, -0.823, 27.415], [-5.742, -7.947, 27.142], [-3.345, -3.214, 27.027]]}, "structure_relaxed_in_r2scan": {"lattice_angstrom": [[-9.0, 4.501, 0.0], [-4.5, -9.002, 0.0], [-1.137, -1.845, 47.658]], "species": ["Bi", "Bi", "Bi", "Bi", "Bi", "In", "In", "In", "Bi", "Bi", "In", "Bi", "Te", "In", "In", "In", "In", "In", "Te", "Te", "Te", "Te", "Te", "Cd", "Cd", "Cd", "Cd", "Cd", "Se", "Se", "Se", "Se", "Se", "Cd", "Cd", "Cd", "Cd", "Cd", "Te", "Te", "Te", "Te", "Te", "Cd", "Cd", "Cd", "Cd", "Cd", "Se", "Se", "Se", "Se", "Se", "Cd", "Cd", "Cd", "Cd", "Cd", "Te", "Te", "Te", "Te", "Te", "Cd", "Cd", "Cd", "Cd", "Cd", "Se", "Se", "Se", "Se", "Se", "Cd", "Cd", "Cd", "Cd", "Cd", "Te", "Te", "Te", "Te", "Te", "Cd", "Cd", "Cd", "Cd", "Cd", "Se", "Se", "Se", "Se", "Se", "Cd", "Cd", "Cd", "Cd", "Cd", "Te", "Te", "Te", "Te", "Te", "In", "In", "In", "In", "In", "In", "In", "Bi", "Bi", "Bi", "Bi", "In", "Bi", "Bi", "Bi", "Bi", "In", "In", "In", "In", "In", "In", "In", "In", "Bi", "Bi", "Bi", "Bi", "Bi", "Bi", "Bi", "Bi", "In", "In", "In", "In", "In", "In", "In", "In"], "cartesian_positions_angstrom": [[-7.923, -1.271, -18.526], [-3.31, -3.781, -19.048], [-5.624, 3.139, -18.304], [-1.219, 0.808, -18.559], [-2.157, -2.607, -16.571], [-8.471, 3.869, -16.197], [-3.869, 0.131, -16.531], [-9.102, -0.236, -15.872], [-11.244, -2.27, -15.521], [-6.574, -4.382, -14.666], [-3.623, -4.371, -14.646], [-6.552, 0.396, -14.51], [-1.949, 0.025, -14.054], [-6.754, -2.068, -12.908], [-11.201, -3.376, -12.86], [-6.879, 2.741, -12.729], [-6.619, -6.499, -12.694], [-2.387, -2.587, -12.73], [-9.055, -2.287, -11.109], [-8.961, -6.737, -10.983], [-4.314, -6.754, -10.99], [-4.64, -2.156, -10.878], [-9.1, 2.214, -10.891], [-8.948, -4.469, -9.297], [-9.031, -0.088, -9.288], [-4.532, -8.978, -9.256], [-4.483, -4.473, -9.284], [-4.514, 0.077, -9.199], [-11.23, -4.499, -7.822], [-11.256, -0.005, -7.788], [-6.727, -4.506, -7.797], [-6.797, -0.0, -7.792], [-2.257, 0.009, -7.769], [-6.75, 2.25, -6.324], [-11.251, -2.25, -6.324], [-6.75, -6.751, -6.324], [-6.75, -2.25, -6.324], [-2.25, -2.25, -6.324], [-4.5, 2.25, -4.631], [-9.0, -2.25, -4.631], [-4.5, -6.751, -4.631], [-4.5, -2.25, -4.631], [-9.0, 2.25, -4.631], [-9.0, -4.501, -2.94], [-9.0, 0.0, -2.94], [-4.5, -4.501, -2.94], [-4.5, 0.0, -2.94], [0.0, 0.0, -2.94], [-11.251, -4.501, -1.47], [-11.251, 0.0, -1.47], [-6.75, -4.501, -1.47], [-6.75, 0.0, -1.47], [-2.25, 0.0, -1.47], [-6.75, 2.25, 0.0], [-11.251, -2.25, 0.0], [-6.75, -6.751, 0.0], [-6.75, -2.25, 0.0], [-2.25, -2.25, 0.0], [-4.5, 2.25, 1.693], [-9.0, -2.25, 1.693], [-4.5, -6.751, 1.693], [-4.5, -2.25, 1.693], [-9.0, 2.25, 1.693], [-9.0, -4.501, 3.384], [-9.0, 0.0, 3.384], [-4.5, -4.501, 3.384], [-4.5, 0.0, 3.384], [0.0, 0.0, 3.384], [-11.251, -4.501, 4.854], [-11.251, 0.0, 4.854], [-6.75, -4.501, 4.854], [-6.75, 0.0, 4.854], [-2.25, 0.0, 4.854], [-6.75, 2.25, 6.324], [-11.251, -2.25, 6.324], [-6.75, -6.751, 6.324], [-6.75, -2.25, 6.324], [-2.25, -2.25, 6.324], [-4.495, 2.291, 8.006], [-8.999, -2.245, 8.029], [-4.501, -6.779, 8.014], [-4.503, -2.271, 8.007], [-9.0, 2.243, 8.019], [-4.494, 0.016, 9.648], [-4.526, -4.53, 9.705], [-13.488, -4.52, 9.736], [-9.004, 0.003, 9.74], [-8.956, -4.483, 9.753], [-6.709, 0.041, 11.144], [-2.278, -0.032, 11.151], [-2.283, -4.505, 11.176], [-11.229, -4.51, 11.191], [-6.719, -4.516, 11.234], [-6.621, -2.192, 12.627], [-11.221, -2.256, 12.645], [-2.353, -2.261, 12.649], [-6.774, -6.827, 12.668], [-6.745, 2.245, 12.684], [-8.907, -2.065, 14.239], [-9.069, 2.216, 14.273], [-4.487, -6.891, 14.334], [-8.999, -6.679, 14.421], [-4.493, -2.187, 14.508], [-8.121, -4.259, 15.908], [-5.348, -4.63, 15.944], [-9.049, 0.145, 16.309], [-8.864, 4.357, 16.245], [-4.532, 0.147, 16.395], [-11.143, -5.433, 17.783], [-10.802, -1.426, 17.858], [-2.169, -0.092, 18.088], [-6.802, 0.631, 18.136], [-4.535, -5.364, 18.641], [-9.004, -3.653, 18.618], [-3.1, -2.784, 18.847], [-7.898, -6.557, 20.332], [-5.715, -1.997, 20.437], [-9.975, 0.231, 20.593], [-12.482, -4.32, 20.478], [-6.763, -4.364, 22.161], [-4.484, 0.23, 22.188], [-11.275, -2.05, 22.194], [-8.952, 2.537, 22.395], [-10.097, -5.398, 22.113], [-7.74, -0.848, 22.486], [-5.764, -7.713, 22.225], [-3.479, -3.205, 22.275], [-8.999, -3.153, 23.988], [-6.601, 1.492, 24.102], [-4.552, -5.535, 24.019], [-2.319, -0.997, 24.086], [-7.933, -6.449, 25.636], [-5.721, -1.989, 25.544], [-12.328, -4.426, 25.498], [-9.975, 0.256, 25.435], [-6.787, -4.184, 27.339], [-4.638, 0.232, 27.367], [-11.06, -2.111, 27.026], [-8.954, 2.365, 27.43], [-10.219, -5.494, 27.51], [-7.883, -0.839, 27.443], [-5.765, -8.032, 27.131], [-3.33, -3.176, 27.117]]}}, {"contact_face": "(100)", "contact_strains_percent": [3.5, -5.9], "area_angstrom2": 101.3, "formula": "Bi28Cd40In29Se20Te26", "electron_barrier_eV": 0.02, "hole_barrier_eV": 1.07, "interface_energy_J_per_m2": 0.27, "k_mesh": [4, 4, 1], "largest_force_eV_per_angstrom": 0.081, "relaxation_settled": true, "thickest_mixed_layer_angstrom": 1.7, "contact_atoms": 57, "contact_atoms_over_3.6_angstrom_from_the_semiconductors": 47, "structure_from_the_learned_potential": {"lattice_angstrom": [[-9.0, 4.501, 0.0], [-4.5, -9.002, 0.0], [-4.227, 0.178, 46.631]], "species": ["In", "Bi", "Bi", "Bi", "Bi", "In", "In", "In", "Bi", "Bi", "Te", "Bi", "Bi", "In", "In", "In", "In", "Te", "Te", "Te", "Te", "Te", "Cd", "Cd", "Cd", "Cd", "Cd", "Se", "Se", "Se", "Se", "Se", "Cd", "Cd", "Cd", "Cd", "Cd", "Te", "Te", "Te", "Te", "Te", "Cd", "Cd", "Cd", "Cd", "Cd", "Se", "Se", "Se", "Se", "Se", "Cd", "Cd", "Cd", "Cd", "Cd", "Te", "Te", "Te", "Te", "Te", "Cd", "Cd", "Cd", "Cd", "Cd", "Se", "Se", "Se", "Se", "Se", "Cd", "Cd", "Cd", "Cd", "Cd", "Te", "Te", "Te", "Te", "Te", "Cd", "Cd", "Cd", "Cd", "Cd", "Se", "Se", "Se", "Se", "Se", "Cd", "Cd", "Cd", "Cd", "Cd", "Te", "Te", "Te", "Te", "Te", "In", "In", "In", "In", "In", "Bi", "Bi", "Bi", "Bi", "In", "In", "In", "Bi", "In", "Bi", "Bi", "Bi", "In", "In", "In", "In", "Bi", "Bi", "Bi", "Bi", "Bi", "Bi", "Bi", "Bi", "In", "In", "In", "In", "In", "In", "In", "In", "Bi", "Bi", "Bi", "Bi"], "cartesian_positions_angstrom": [[-5.327, -5.071, -16.886], [-4.731, 2.012, -16.837], [-2.351, -4.828, -17.115], [-0.237, 0.013, -16.654], [-7.203, -2.303, -15.874], [-7.753, 1.682, -16.765], [-10.248, -3.041, -16.521], [-4.482, -1.115, -16.593], [-2.588, 0.038, -14.622], [-6.012, -4.548, -13.948], [-10.962, -4.598, -14.167], [-10.848, -0.041, -14.079], [-7.851, 0.34, -13.98], [-8.441, -6.161, -13.731], [-6.892, -2.089, -12.508], [-2.229, -2.044, -12.579], [-11.238, -2.384, -12.419], [-4.747, -6.801, -11.167], [-8.84, 2.324, -11.086], [-4.928, 2.177, -11.095], [-4.517, -2.204, -10.852], [-9.038, -2.321, -10.623], [-4.493, -4.672, -9.336], [-9.016, 0.217, -9.239], [-4.421, 0.146, -9.245], [-4.473, -8.973, -9.326], [-8.979, -4.809, -9.229], [-11.258, -4.506, -7.803], [-11.282, 0.004, -7.826], [-6.724, -4.531, -7.827], [-6.736, 0.015, -7.818], [-2.204, 0.012, -7.805], [-6.75, 2.25, -6.324], [-11.251, -2.25, -6.324], [-6.75, -6.751, -6.324], [-6.75, -2.25, -6.324], [-2.25, -2.25, -6.324], [-4.5, 2.25, -4.631], [-9.0, -2.25, -4.631], [-4.5, -6.751, -4.631], [-4.5, -2.25, -4.631], [-9.0, 2.25, -4.631], [-9.0, -4.501, -2.94], [-9.0, 0.0, -2.94], [-4.5, -4.501, -2.94], [-4.5, 0.0, -2.94], [0.0, 0.0, -2.94], [-11.251, -4.501, -1.47], [-11.251, 0.0, -1.47], [-6.75, -4.501, -1.47], [-6.75, 0.0, -1.47], [-2.25, 0.0, -1.47], [-6.75, 2.25, 0.0], [-11.251, -2.25, 0.0], [-6.75, -6.751, 0.0], [-6.75, -2.25, 0.0], [-2.25, -2.25, 0.0], [-4.5, 2.25, 1.693], [-9.0, -2.25, 1.693], [-4.5, -6.751, 1.693], [-4.5, -2.25, 1.693], [-9.0, 2.25, 1.693], [-9.0, -4.501, 3.384], [-9.0, 0.0, 3.384], [-4.5, -4.501, 3.384], [-4.5, 0.0, 3.384], [0.0, 0.0, 3.384], [-11.251, -4.501, 4.854], [-11.251, 0.0, 4.854], [-6.75, -4.501, 4.854], [-6.75, 0.0, 4.854], [-2.25, 0.0, 4.854], [-6.75, 2.25, 6.324], [-11.251, -2.25, 6.324], [-6.75, -6.751, 6.324], [-6.75, -2.25, 6.324], [-2.25, -2.25, 6.324], [-4.496, 2.258, 8.028], [-9.003, -2.254, 8.028], [-4.504, -6.735, 8.038], [-4.503, -2.297, 8.02], [-8.996, 2.241, 8.021], [-4.522, -0.025, 9.648], [-8.998, 4.5, 9.682], [-9.027, -0.004, 9.703], [-8.939, -4.496, 9.714], [-4.504, -4.512, 9.763], [-2.277, -0.071, 11.139], [-6.753, -0.037, 11.169], [-11.231, -4.507, 11.16], [-2.238, -4.464, 11.235], [-6.742, -4.468, 11.27], [-6.827, 2.23, 12.563], [-6.779, -6.836, 12.568], [-11.144, -2.258, 12.609], [-6.615, -2.185, 12.768], [-2.375, -2.208, 12.745], [-4.566, 2.216, 14.268], [-4.479, -6.757, 14.185], [-9.02, 2.146, 14.37], [-8.95, -2.187, 14.437], [-4.478, -2.385, 14.613], [-13.272, -4.496, 15.946], [-8.245, -4.548, 16.003], [-4.395, 0.023, 16.17], [-9.253, 0.011, 16.451], [-5.726, -5.76, 16.797], [-3.177, -4.322, 17.493], [-1.949, 0.486, 17.821], [-10.826, -4.412, 17.59], [-6.738, 0.162, 18.142], [-8.011, -1.807, 19.982], [-7.248, 2.71, 19.649], [-4.416, -3.165, 20.003], [-11.144, -2.005, 19.404], [-5.1, -6.875, 20.232], [-7.085, -4.607, 19.527], [-10.129, 2.501, 20.28], [-4.508, -0.133, 20.429], [-11.728, -3.754, 22.47], [-9.827, 0.647, 22.59], [-7.804, -5.857, 22.121], [-5.434, -1.787, 22.795], [-6.075, 2.159, 22.352], [-8.528, -2.087, 22.923], [-1.699, 0.254, 22.353], [-3.859, -4.569, 22.681], [-8.847, 2.319, 24.982], [-11.086, -2.356, 25.348], [-4.284, -0.088, 25.147], [-6.662, -4.807, 24.655], [-9.872, -5.239, 25.108], [-7.343, -0.319, 25.145], [-5.066, -7.476, 25.042], [-2.922, -2.803, 25.031], [-11.806, -3.754, 27.933], [-9.74, 0.474, 27.314], [-7.563, -6.537, 27.134], [-5.222, -1.631, 27.62], [-6.138, 2.022, 27.834], [-8.169, -2.324, 27.434], [-1.271, -0.163, 27.718], [-3.779, -4.459, 27.467]]}, "structure_relaxed_in_r2scan": {"lattice_angstrom": [[-9.0, 4.501, 0.0], [-4.5, -9.002, 0.0], [-4.213, 0.196, 46.804]], "species": ["In", "Bi", "Bi", "Bi", "Bi", "In", "In", "In", "Bi", "Bi", "Te", "Bi", "Bi", "In", "In", "In", "In", "Te", "Te", "Te", "Te", "Te", "Cd", "Cd", "Cd", "Cd", "Cd", "Se", "Se", "Se", "Se", "Se", "Cd", "Cd", "Cd", "Cd", "Cd", "Te", "Te", "Te", "Te", "Te", "Cd", "Cd", "Cd", "Cd", "Cd", "Se", "Se", "Se", "Se", "Se", "Cd", "Cd", "Cd", "Cd", "Cd", "Te", "Te", "Te", "Te", "Te", "Cd", "Cd", "Cd", "Cd", "Cd", "Se", "Se", "Se", "Se", "Se", "Cd", "Cd", "Cd", "Cd", "Cd", "Te", "Te", "Te", "Te", "Te", "Cd", "Cd", "Cd", "Cd", "Cd", "Se", "Se", "Se", "Se", "Se", "Cd", "Cd", "Cd", "Cd", "Cd", "Te", "Te", "Te", "Te", "Te", "In", "In", "In", "In", "In", "Bi", "Bi", "Bi", "Bi", "In", "In", "In", "Bi", "In", "Bi", "Bi", "Bi", "In", "In", "In", "In", "Bi", "Bi", "Bi", "Bi", "Bi", "Bi", "Bi", "Bi", "In", "In", "In", "In", "In", "In", "In", "In", "Bi", "Bi", "Bi", "Bi"], "cartesian_positions_angstrom": [[-5.284, -4.972, -17.067], [-4.723, 2.033, -16.865], [-2.288, -4.728, -16.911], [-0.239, -0.048, -16.745], [-7.345, -2.255, -15.994], [-7.758, 1.614, -16.846], [-10.519, -3.075, -16.526], [-4.609, -1.099, -16.621], [-2.632, -0.037, -14.692], [-6.057, -4.421, -14.124], [-10.928, -4.638, -14.122], [-10.8, -0.015, -13.931], [-7.776, 0.314, -14.024], [-8.376, -6.194, -13.762], [-6.884, -2.08, -12.49], [-2.208, -1.941, -12.505], [-11.246, -2.437, -12.382], [-4.754, -6.812, -11.125], [-8.826, 2.303, -11.026], [-4.906, 2.187, -11.103], [-4.518, -2.216, -10.809], [-9.029, -2.317, -10.597], [-4.487, -4.684, -9.312], [-9.017, 0.205, -9.196], [-4.415, 0.158, -9.244], [-4.47, -8.978, -9.297], [-8.969, -4.815, -9.225], [-11.246, -4.506, -7.783], [-11.284, 0.002, -7.793], [-6.721, -4.53, -7.801], [-6.721, 0.014, -7.794], [-2.204, 0.011, -7.78], [-6.75, 2.25, -6.324], [-11.251, -2.25, -6.324], [-6.75, -6.751, -6.324], [-6.75, -2.25, -6.324], [-2.25, -2.25, -6.324], [-4.5, 2.25, -4.631], [-9.0, -2.25, -4.631], [-4.5, -6.751, -4.631], [-4.5, -2.25, -4.631], [-9.0, 2.25, -4.631], [-9.0, -4.501, -2.94], [-9.0, 0.0, -2.94], [-4.5, -4.501, -2.94], [-4.5, 0.0, -2.94], [0.0, 0.0, -2.94], [-11.251, -4.501, -1.47], [-11.251, 0.0, -1.47], [-6.75, -4.501, -1.47], [-6.75, 0.0, -1.47], [-2.25, 0.0, -1.47], [-6.75, 2.25, 0.0], [-11.251, -2.25, 0.0], [-6.75, -6.751, 0.0], [-6.75, -2.25, 0.0], [-2.25, -2.25, 0.0], [-4.5, 2.25, 1.693], [-9.0, -2.25, 1.693], [-4.5, -6.751, 1.693], [-4.5, -2.25, 1.693], [-9.0, 2.25, 1.693], [-9.0, -4.501, 3.384], [-9.0, 0.0, 3.384], [-4.5, -4.501, 3.384], [-4.5, 0.0, 3.384], [0.0, 0.0, 3.384], [-11.251, -4.501, 4.854], [-11.251, 0.0, 4.854], [-6.75, -4.501, 4.854], [-6.75, 0.0, 4.854], [-2.25, 0.0, 4.854], [-6.75, 2.25, 6.324], [-11.251, -2.25, 6.324], [-6.75, -6.751, 6.324], [-6.75, -2.25, 6.324], [-2.25, -2.25, 6.324], [-4.496, 2.268, 8.012], [-9.003, -2.256, 8.013], [-4.504, -6.73, 8.023], [-4.504, -2.285, 8.004], [-8.998, 2.248, 8.004], [-4.514, -0.013, 9.643], [-9.005, 4.504, 9.677], [-9.035, -0.001, 9.69], [-8.933, -4.493, 9.722], [-4.525, -4.502, 9.756], [-2.276, -0.054, 11.114], [-6.755, -0.028, 11.118], [-11.239, -4.501, 11.119], [-2.25, -4.438, 11.185], [-6.744, -4.464, 11.256], [-6.817, 2.23, 12.517], [-6.776, -6.836, 12.573], [-11.184, -2.239, 12.539], [-6.636, -2.159, 12.731], [-2.39, -2.193, 12.717], [-4.577, 2.249, 14.231], [-4.469, -6.718, 14.176], [-9.016, 2.191, 14.306], [-8.989, -2.158, 14.342], [-4.5, -2.398, 14.551], [-13.249, -4.468, 15.93], [-8.21, -4.478, 15.953], [-4.417, 0.019, 16.098], [-9.284, 0.037, 16.354], [-5.715, -5.689, 16.793], [-3.117, -4.368, 17.595], [-1.964, 0.515, 17.743], [-10.786, -4.426, 17.561], [-6.765, 0.077, 18.021], [-7.996, -1.772, 20.01], [-7.198, 2.613, 19.528], [-4.36, -3.146, 20.09], [-11.158, -2.086, 19.476], [-5.127, -6.975, 20.152], [-6.988, -4.565, 19.579], [-10.086, 2.51, 20.221], [-4.423, -0.133, 20.499], [-11.87, -3.896, 22.548], [-9.707, 0.658, 22.584], [-7.825, -5.711, 22.175], [-5.394, -1.792, 22.827], [-6.061, 2.194, 22.242], [-8.452, -2.118, 22.98], [-1.67, 0.214, 22.32], [-3.786, -4.552, 22.767], [-8.876, 2.34, 25.043], [-10.969, -2.517, 25.28], [-4.364, -0.085, 25.18], [-6.538, -4.873, 24.699], [-9.977, -5.468, 25.196], [-7.391, -0.299, 25.222], [-4.995, -7.518, 25.127], [-2.93, -2.762, 25.108], [-11.828, -3.659, 27.995], [-9.765, 0.509, 27.386], [-7.648, -6.569, 27.121], [-5.263, -1.636, 27.669], [-6.176, 1.983, 28.132], [-8.245, -2.252, 27.56], [-1.296, -0.066, 27.81], [-3.794, -4.428, 27.578]]}}], "notes_on_the_results": {"notes": ["in cells 1 and 2 the two interfaces together are rich in the semiconductor's anions, as the search could choose among a face's endings and add atoms; a real contact with fewer to draw on could have another barrier", "at electron barriers under 0.14 eV the Fermi level is inside r²SCAN's own conduction band, whose electrons may hold the barrier up", "in 1 of its 2 cells the two crystals have mixed, so the interface isn't abrupt: the barrier there is that of the mixed layer found, and not of the contact's own crystal and face, and the interface energy includes the heat of that reaction, as far as this thin cell and short search let it go", "the search could add or remove atoms at the chemical potentials given, as if from a reservoir, and the interface energy includes what that gained; had the two crystals been their only source, with pure elements left over or the alloy's proportions shifted, the same cells would give 0.45 J/m², or less if those elements reacted in turn", "along (001) this ordered alloy is a stack of pure planes, and the search tried only three of each face's four endings, so which parent compound's layer meets the contact, and a surplus of up to a plane, may come from that limit or from only a slight preference"]}, "run_times": ["structure search with the learned potential PET-MAD, 2 runs (143 atoms): 622 to 657 s each on 16 vCPUs (AMD EPYC, Intel Xeon).", "r²SCAN relaxation in our DFT code, 2 runs (143 atoms): 153 to 544 s each on 60 vCPUs (AMD EPYC, Intel Xeon).", "r²SCAN single point in our DFT code (143 atoms): 1,666 s on 60 vCPUs (Intel Xeon).", "r²SCAN single point in our DFT code (143 atoms): 210 s on 60 vCPUs (AMD EPYC)."]}